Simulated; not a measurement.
{"formula": "CaCO3", "space_group": "P2_1", "property": "effective masses", "method": {"name": "r²SCAN without spin–orbit coupling or phonons, as the bare bands' conductivity masses, averaged over each edge's carriers at 300 K", "program": "The DFT code and BoltzTraP2 26.3.1", "known_error": "We have no test on bands as narrow as its holes', whose masses depend strongly on the functional, and whose real carriers often hop as small polarons, while in our tests the electrons' masses of 12 semiconductors were 8% off HSE06's."}, "notes": ["A carrier's mass is the harmonic mean over directions.", "The distance to the next band is the least at one k-point, among the states within 0.1 eV of the edge.", "Coordinates of k are in the reciprocal axes of the conventional cell.", "The remaining notes are on the crystal's structure and ground state.", "The gap in r²SCAN is typically 20 to 30% too narrow, by our tests."], "values": {"electron_mass_mₑ": 1.8, "electron_masses_by_direction_mₑ": {"at 2° from the normal to the ab plane": 1.4, "along b": 2.0, "at 2° from a": 2.1}, "electron_density_of_states_mass_mₑ": 2.8, "effective_density_of_conduction_states_at_300_K_per_cm3": 1.1e+20, "conduction_bottom_at": "near k = (0.19, 0, 0.16)", "distance_to_the_next_conduction_band_eV": 0.42, "hole_mass_mₑ": 3.9, "hole_masses_by_direction_mₑ": {"at 6° from [10−1]": 2.2, "along b": 3.5, "at 21° from [101]": 23}, "hole_density_of_states_mass_mₑ": 6.0, "effective_density_of_valence_states_at_300_K_per_cm3": 3.7e+20, "valence_top_at": "zone-boundary point k = (0.5, 0, −0.5)", "distance_to_the_next_valence_band_eV": 0.36}, "structure": {"cell": {"a": 3.941, "b": 4.959, "c": 6.351, "beta": 106.95}, "sites": [["Ca", "2a", 0.1787, 0, 0.2692], ["C", "2a", 0.24, 0.0162, 0.7542], ["O", "2a", 0.0635, 0.0739, 0.8885], ["O", "2a", 0.3273, 0.7726, 0.7289], ["O", "2a", 0.3084, 0.2076, 0.6337]], "relaxed_in": "r²SCAN", "starting_structure": "a calculated one from the Alexandria database"}, "ground_state": {"method": "r²SCAN", "program": "dft", "energy_above_hull_meV_per_atom": 15, "magnetic_order": "none"}, "notes_on_the_results": {"notes": ["The remaining notes are on the crystal's structure and ground state.", "The crystal lies 15 meV per atom above another structure of this formula, a measured one (COD 9000965) in space group R-3c."]}, "run_times": {"this_property": ["r²SCAN single point with band energies, 2 runs (10 atoms, 72 k-points): 10 s (bands at 1 k-point) and 25 s (bands at 126 k-points) on 4 vCPUs (Intel Xeon).", "r²SCAN single point with band energies, 4 runs (10 atoms, 72 k-points): from 8 s to 10 s (both of those: bands at 320 k-points) on 16 vCPUs (Intel Xeon), summing to 38 s.", "BoltzTraP2, band interpolation and Boltzmann transport (10 atoms, 4 bands, 618 irreducible k-points): 7 s on 4 vCPUs (AMD EPYC).", "Together these used 13 vCPU-minutes."]}}